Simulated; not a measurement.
{"formula": "C5H5NIBr", "space_group": "P-1", "property": "effective masses", "method": {"name": "r²SCAN+rVV10 without spin–orbit coupling or phonons, as the bare bands' conductivity masses, averaged over each edge's carriers at 300 K", "program": "The DFT code and BoltzTraP2 26.3.1"}, "notes": ["A carrier's mass is the harmonic mean over directions.", "The distance to the next band is the least at one k-point, among the states within 0.1 eV of the edge.", "Spin–orbit coupling on its heavy atoms can change the masses markedly.", "Coordinates of k are in the reciprocal axes of the conventional cell.", "The remaining notes are on the crystal's structure and ground state.", "In a crystal of molecules, the gap in r²SCAN+rVV10 was typically 35 to 45% narrower than by G₀W₀ in our tests.", "With spin–orbit coupling a gap in r²SCAN+rVV10 is usually too narrow, so it needn't be nearer the real one than the gap without."], "values": {"electron_mass_mₑ": 3.2, "electron_masses_by_direction_mₑ": {"at 8° from [11−1]": 1.8, "at 9° from a": 3.0, "at 7° from [011]": 32}, "electron_density_of_states_mass_mₑ": 4.1, "effective_density_of_conduction_states_at_300_K_per_cm3": 2e+20, "conduction_bottom_at": "zone-boundary point k = (0, 0.5, 0.5)", "distance_to_the_next_conduction_band_eV": 0.1, "hole_mass_mₑ": 8.6, "hole_masses_by_direction_mₑ": {"at 14° from [101]": 6.1, "at 23° from [11−1]": 6.6, "at 24° from [1−1−1]": 30}, "hole_density_of_states_mass_mₑ": 11, "effective_density_of_valence_states_at_300_K_per_cm3": 9.7e+20, "valence_top_at": "zone-boundary point k = (0, 0.5, 0)", "distance_to_the_next_valence_band_eV": 0.0}, "structure": {"cell": {"a": 4.911, "b": 8.37, "c": 9.323, "alpha": 77.47, "beta": 78.81, "gamma": 89.32}, "sites": [["C", "2i", 0.0077, 0.1279, 0.2335], ["C", "2i", 0.0143, 0.439, 0.2883], ["C", "2i", 0.134, 0.5907, 0.815], ["C", "2i", 0.1314, 0.7468, 0.8444], ["C", "2i", 0.1503, 0.165, 0.336], ["H", "2i", -0.0085, 0.9953, 0.785], ["H", "2i", 0.0277, 0.5577, 0.3155], ["H", "2i", 0.2475, 0.4923, 0.8704], ["H", "2i", 0.2679, 0.076, 0.4001], ["H", "2i", 0.2645, 0.338, 0.4372], ["N", "2i", 0.1548, 0.3181, 0.3577], ["I", "2i", 0.5055, 0.2404, 0.6495], ["Br", "2i", 0.3063, 0.7844, 0.9975]], "relaxed_in": "r²SCAN+rVV10", "starting_structure": "a measured one from the Crystallography Open Database"}, "ground_state": {"method": "r²SCAN+rVV10", "program": "dft", "energy_above_hull_meV_per_atom": 246, "magnetic_order": "none"}, "notes_on_the_results": {"notes": ["The remaining notes are on the crystal's structure and ground state.", "Its volume ends 5% smaller than in the measured structure from which it began. The calculation leaves out thermal and zero-point expansion."], "on_the_method": {"known_error": "We have no test on crystals of molecules or on bands as narrow as its electrons' and holes', whose masses depend strongly on the functional, and whose real carriers often hop as small polarons."}}, "run_times": {"this_property": ["r²SCAN+rVV10 single point with band energies, 6 runs (26 atoms, 30 k-points): from 9 s (bands at 78 k-points) to 26 s (bands at 320 k-points) on 16 vCPUs, summing to 81 s.", "BoltzTraP2, band interpolation and Boltzmann transport (26 atoms, 7 bands, 425 irreducible k-points): 6 s on 4 vCPUs (AMD EPYC).", "Together these used 22 vCPU-minutes."]}}